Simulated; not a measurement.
{"formula": "Fe2NiPt", "space_group": "Pmmm", "property": "optical response and colour of a metal", "method": {"name": "r²SCAN", "program": "dft", "known_error": "In our tests on 21 metals, its reflectance near 633 nm missed the measured one by 4 percentage points in the median, but by 19 to 28 in copper, TiN and AuAl₂, and in an earlier test by 38 in VN."}, "notes": ["The spectrum is that of independent particles, without local fields or spin–orbit coupling. The free electrons' damping isn't calculated, but taken as 0.1 eV. The transitions between bands are smeared by 0.1 eV, and their lifetimes, which would smooth peaks and dips, are left out.", "A reflectance is a flat surface's at normal incidence, and the colour is that of its mirror reflection in daylight. They and ε are means over polarisations. The film is free-standing and has that mean ε, and the sunlight is AM1.5G. The sphere is far smaller than the wavelength, and a value for a range is a mean over photon energy.", "These are the figures of the magnetic order that is given, and can change much with that order. The plasma energy and colour can be far off if the moments are false.", "The lowest plasmon is taken as the first energy at which ε₁ rises through zero with an ε₂ under 2, or under 5 if that zero is sharp.", "The remaining notes are on the crystal's structure and ground state.", "r²SCAN puts the magnetic metals Cr, Fe and Co too low in energy beside many of their compounds, so one that has been made can seem unstable, most of all where that element is among its competing phases.", "r²SCAN can give a metal moments that are too large, or that the real one lacks, and can choose the wrong order."], "structure": {"cell": {"a": 2.663, "b": 3.624, "c": 5.236}, "sites": [["Fe", "2q", 0, 0, 0.2332], ["Ni", "1f", 0.5, 0.5, 0], ["Pt", "1h", 0.5, 0.5, 0.5]], "relaxed_in": "r²SCAN", "starting_structure": "a calculated one from the Alexandria database"}, "values": {"unscreened_plasma_energy_of_free_electrons_eV": 6.38, "least_unscreened_plasma_energy_over_polarisations_eV": 6.31, "polarisation_of_plasmon_and_onset": "none, as they are those of the mean ε", "lowest_plasmon_eV": null, "interband_onset_eV": null, "reflectance_percent": {"450 nm": 58, "550 nm": 64, "633 nm": 61, "650 nm": 60}, "permittivity_at_633_nm": {"ε1": -0.81, "ε2": 31}, "interband_ε2": {"0.5 eV": 46, "0.75 eV": 23, "1 eV": 16, "1.25 eV": 19, "1.5 eV": 24, "2 eV": 31, "3 eV": 16, "5 eV": 6.1}, "plasmonic_quality_−ε1/ε2_at_633_nm": 0.03, "colour_CIELAB": {"L*": 83, "a*": -2, "b*": 3, "C*": 4}, "sunlight_absorbed_by_an_opaque_piece_percent": 36, "daylight_through_a_10_nm_film_percent": 15, "width_of_hyperbolic_range_eV": 0.0, "absorption_of_a_small_sphere_in_water_um2_per_um3": {"400 to 700 nm": 12, "700 to 1350 nm": 5.4}, "mean_interband_ε2_from_800_to_2500_nm": 23}, "ground_state": {"method": "r²SCAN", "program": "dft", "energy_above_hull_meV_per_atom": 28, "magnetic_order": "ferromagnetic"}, "notes_on_the_results": {"notes": ["The free electrons' plasma energy is 6.38 eV (6.4 along a, 6.4 along b and 6.3 along c). The mean ε₁ first rises through zero at 1.33 eV, but with an ε₂ of 22 that is too damped to count as a plasmon. The mean ε has no plasmon up to 24 eV.", "Up to 8 eV, the mean ε₂ of the transitions between bands has a local peak of 31 at 2.0 eV. It is already over 1 at 0.3 eV, the lowest energy that is looked at, so no onset is given.", "At 633 nm, by axis, ε is 0.77 + 34i along a, −1.6 + 28i along b and −1.6 + 33i along c. Depending on the polarisation, it reflects 61% along a, 60% along b and 62% along c, a contrast of 2 points.", "The absorption of a small sphere of it in water has no strong, clear peak between 0.5 and 5 eV, but rises to 87 μm² per μm³ by 5 eV. The sphere's plasmon needs ε₁ near −3.5 and a small ε₂.", "From 7.38 eV to 7.64 eV, ε₁ is negative for one polarisation and positive for another, and that is the widest of several such stretches. But to count as hyperbolic it has to be larger in size than ε₂ in both, and no such range is 0.05 eV wide. Within that stretch it comes nearest at 7.52 eV, where ε is −0.42 + 3.9i along a, 0.33 + 4.2i along b and −0.80 + 3.7i along c.", "The remaining notes are on the crystal's structure and ground state.", "The crystal lies 28 meV per atom above another structure of this formula, one from Alexandria in space group P4/mmm."]}, "run_times": {"this_property": ["r²SCAN single point with independent-particle optics (4 atoms, 3,978 k-points, 1,989-point k-mesh for the optics, 77 bands, k·p interpolation between the k-points, spin-polarised): 40 s on 16 vCPUs (AMD EPYC)."]}}